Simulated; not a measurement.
{"formula": "Li4SrBr6", "space_group": "Cmcm", "property": "spin–orbit splittings at the band edges", "method": {"name": "r²SCAN with spin–orbit coupling", "program": "dft", "known_error": "In our tests on 11 semiconductors with no atom heavier than tellurium, r²SCAN's split-off energies were typically 5% under the measured ones (in Carrier and Wei, arXiv:cond-mat/0403409), while its gaps are usually too narrow, and its spin splittings have had only one test against measurement (Sakano et al., arXiv:1205.3005)."}, "notes": ["The bands, and so the gap, were made self-consistent with spin–orbit coupling, with no atom moved.", "The crystal has an inversion, which with time reversal keeps every level twofold, so no band's spins are split.", "Coordinates of k are in the reciprocal axes of the conventional cell.", "The remaining notes are on the crystal's structure and ground state.", "The gap of a halide in r²SCAN is typically 25 to 35% too narrow, by our tests."], "values": {"r²SCAN_gap_without_the_coupling_eV": 5.04, "r²SCAN_gap_with_the_coupling_eV": 4.88, "valence_top_at": "Γ", "conduction_bottom_at": "zone-boundary point k = (0, 1, 0)", "valence_spin_splitting_meV": 0, "valence_spin_splitting_coefficient_α_eV_Å": 0, "conduction_spin_splitting_meV": 0, "conduction_spin_splitting_coefficient_α_eV_Å": 0}, "structure": {"cell": {"a": 4.057, "b": 12.987, "c": 19.857}, "sites": [["Li", "8f", 0, 0.0962, 0.1206], ["Li", "8f", 0, 0.362, 0.0383], ["Sr", "4c", 0, 0.8381, 0.25], ["Br", "4a", 0, 0, 0], ["Br", "4c", 0, 0.1644, 0.25], ["Br", "8f", 0, 0.2753, 0.584], ["Br", "8f", 0, 0.4499, 0.1571]], "relaxed_in": "r²SCAN", "starting_structure": "a calculated one from the Alexandria database"}, "ground_state": {"method": "r²SCAN", "program": "dft", "energy_above_hull_meV_per_atom": 17, "magnetic_order": "none"}, "notes_on_the_results": {"notes": ["Without the coupling, neither edge is a threefold level that lies clear of the other bands, so no split-off energy is given."]}, "run_times": {"this_property": ["r²SCAN+SOC single point with band energies (22 atoms, 24 k-points, with a search for the band edges over many further k-points): 51 s on 16 vCPUs (Intel Xeon)."]}}